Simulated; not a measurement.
{"formula": "C16H15BrN2OS2", "space_group": "P-1", "property": "band gap", "method": {"name": "HSE06, without phonons or spin–orbit coupling, but for the values that name the coupling", "program": "dft", "known_error": ""}, "notes": ["Coordinates of k are in the reciprocal axes of the conventional cell."], "structure": {"cell": {"a": 6.129, "b": 11.605, "c": 11.835, "alpha": 109.92, "beta": 93.42, "gamma": 98.73}, "sites": [["C", "2i", 0.0123, 0.0733, 0.2116], ["C", "2i", -0.0064, 0.7095, 0.6858], ["C", "2i", 0.1081, 0.1985, 0.2397], ["C", "2i", 0.098, 0.581, 0.229], ["C", "2i", 0.1178, 0.3952, 0.045], ["C", "2i", 0.1263, 0.8335, 0.3519], ["C", "2i", 0.1789, 0.9578, 0.7397], ["C", "2i", 0.1874, 0.7411, 0.6404], ["C", "2i", 0.2185, 0.4818, 0.1567], ["C", "2i", 0.2294, 0.3054, 0.9754], ["C", "2i", 0.2693, 0.0034, 0.072], ["C", "2i", 0.2837, 0.8661, 0.6653], ["C", "2i", 0.4316, 0.4746, 0.1995], ["C", "2i", 0.4424, 0.2998, 0.0179], ["C", "2i", 0.4583, 0.6167, 0.8691], ["C", "2i", 0.4873, 0.902, 0.6191], ["H", "2i", 0.0491, 0.6013, 0.9881], ["H", "2i", 0.0623, 0.4238, 0.8191], ["H", "2i", 0.0801, 0.3875, 0.3367], ["H", "2i", 0.0707, 0.5759, 0.3177], ["H", "2i", 0.1489, 0.2402, 0.8883], ["H", "2i", 0.1652, 0.0222, 0.4508], ["H", "2i", 0.2581, 0.226, 0.2042], ["H", "2i", 0.2277, 0.0642, 0.0241], ["H", "2i", 0.2503, 0.055, 0.7598], ["H", "2i", 0.2868, 0.9139, 0.0067], ["H", "2i", 0.2941, 0.6225, 0.8342], ["H", "2i", 0.4244, 0.0465, 0.1323], ["H", "2i", 0.4391, 0.1709, 0.4429], ["H", "2i", 0.4691, 0.769, 0.0373], ["H", "2i", 0.5128, 0.5414, 0.286], ["O", "2i", 0.0928, 0.9761, 0.1373], ["N", "2i", 0.2313, 0.9534, 0.3893], ["N", "2i", 0.4225, 0.982, 0.3463], ["S", "2i", 0.1175, 0.2065, 0.6041], ["S", "2i", 0.2728, 0.7311, 0.2547], ["Br", "2i", 0.3206, 0.6086, 0.5435]], "relaxed_in": "r²SCAN+rVV10", "starting_structure": "a measured one from the Crystallography Open Database"}, "values": {"band_gap_eV": 2.86, "gap_type": "indirect", "valence_top_at": "Γ", "conduction_bottom_at": "zone-boundary point k = (0.5, −0.5, 0.5)", "least_direct_gap_eV": 2.96, "least_direct_gap_at": "zone-boundary point k = (0.5, −0.5, 0.5)", "band_gap_with_spin_orbit_eV": 2.86}, "ground_state": {"method": "r²SCAN+rVV10", "program": "dft", "energy_above_hull_meV_per_atom": 266, "band_gap_eV": 2.18, "magnetic_order": "none"}, "notes_on_the_results": {"notes": ["Spin–orbit coupling doesn't change the gap in r²SCAN on this structure, and so is taken not to change HSE06's.", "The remaining notes are on the crystal's structure and ground state.", "Its volume ends 6% smaller than in the measured structure from which it began. The calculation leaves out thermal and zero-point expansion."]}, "run_times": {"this_property": ["HSE06 single point with band energies (74 atoms, 12 k-points, bands at 5 k-points): 69 s on 32 vCPUs (AMD EPYC).", "r²SCAN single point, 2 runs (74 atoms): 18 s (16 k-points) and 33 s (54 k-points) on 16 vCPUs (Intel Xeon).", "r²SCAN single point with band energies, 2 runs (74 atoms, 16 k-points): 34 s (bands at 38 k-points) and 55 s (bands at 66 k-points) on 16 vCPUs (Intel Xeon).", "r²SCAN+SOC single point with band energies (74 atoms, 16 k-points, with a search for the band edges over many further k-points): 1.8 min on 16 vCPUs (Intel Xeon).", "Together these used 1.7 vCPU-hours.", "Of these, the runs added for a study of the band edges with spin–orbit coupling (methods run: r²SCAN, r²SCAN+SOC) used 66 vCPU-minutes.", "A calculation may also rest on runs that weren't added for it."]}}